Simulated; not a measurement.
{"film": "amorphous In–Ga–Mg oxide (In:Ga:Mg = 1:1:1)", "defect": "one added H", "series": "Added H atoms in amorphous In–Ga–Mg oxide (In:Ga:Mg = 1:1:1), from site to site", "method": "Plane-wave PAW DFT in our DFT code, at the one k-point (¼, ¼, ¼) and at the film's own fixed lattice. r²SCAN found the structures, with the middle of a smooth cutoff at 330 eV in the searches and then at 540 eV. HSE06, DD-PBE0 and HISS are single points at those structures, at 510 eV. DD-PBE0 has 1/ε∞ = 0.3 of exact exchange, by the film's calculated ε∞, and HISS is a double range-separated hybrid. An even number of electrons was relaxed without spin, and then tested for a lower magnetic state in r²SCAN, but in the hybrids only at saddles with a narrow gap. \"HSE06, relaxed\" is no single point, but has each structure converged again in HSE06. At each charge DFT relaxed starting structures about the site, and for a full shell that stayed there a learned potential proposed more. The lowest form at the site was taken, which needn't be the lowest in the cell. Where hops were searched, it then settled, step by step, into any lower minimum that it reaches with its electrons kept, either over less than 0.2 eV or, if that minimum is no hop away, by a way no higher than its lowest hop. Values are for the settled form unless they say otherwise. H was searched throughout one sphere, of radius 3.5 Å about an O, so its forms lie at different places. At +1 it's a hydroxyl. At −1 it was searched as H⁻ on metal, and separately as a hydroxyl beside two electrons that metals trap within 4.2 Å of the H, and a level takes the lower of those in each method unless it says otherwise. That second search mostly began by drawing two metals together as the O between them made way, or by making room for a lone pair on any Sn, Sb or Ge. It had no learned potential, hops or settling, so how fast its form arises is unknown, and charge 0 wasn't started from it. A hop moves an O or H by over 1.5 Å to another site, or changes what an H is bonded to. It keeps any trapped electrons at every minimum and saddle on its way, and in r²SCAN has a barrier back of at least 0.15 eV. Its barrier is r²SCAN's highest saddle over the start, with no zero-point energy or correction for images. Where it has several, those within 0.1 eV of that one were tested too, and some lower ones, as where its prefactor is large. Its rate adds the waiting time over any of them that lengthens the wait by a quarter or more in some method. An untested one may still be the slowest. A rate is along that one way, and counts no time in any minimum but the start. A hop's end may fall further. A single hop may be undone, so these aren't the activation energies of diffusion. Climbing-image nudged elastic bands (NEBs) ran towards the likeliest neighbouring minima. A saddle was sought at each hump, and any that converged was relaxed down both sides, until saddles, or NEBs with no hump, joined the two ends, or a few rounds had run. The lowest hops found are given, with each sort of end in turn. Rates are from harmonic transition-state theory with quantum modes and no thermal expansion, times Skodje and Truhlar's tunnelling factor for a parabolic barrier. A prefactor is one saddle's rate divided by exp(−barrier/kT), so it includes the zero-point energy, which the barrier leaves out. Every method's rate has r²SCAN's prefactor, in which any other mode within 15 cm⁻¹ of zero counts as 15. The modes are the whole cell's, at the lower cutoff. Structures and charges are r²SCAN's. A metal counts as bonded to O and to H within 2.65 and 2.45 Å for In, 2.35 and 2.2 Å for Ga and 2.65 and 2.45 Å for Mg. A bond to O is broken or made if it passes that by 0.15 Å on both sides. Coordinates are in Å from the O, the vacant site, the H or the middle of two H.", "film's_making": "The film is modelled by 6 cubic and periodic cells of 154 atoms, with no surface and no hydrogen of their own. They're fully oxidised (In at +3, Ga at +3, Mg at +2), so no cation dopes them, and they have no carriers. A learned potential cooled each from a melt, at 30 K/ps from 1,900 to 700 K, at no pressure. Its cations began mixed at random, and cells so small can't show whether they would separate. r²SCAN relaxed the cells to zero pressure, though a cube keeps a shear stress, mostly of 1 to 2 GPa, and aged them: it put a vacancy (neutral, and +2) or a proton at each O, or a hydride beside each metal atom, relaxed, undid that and relaxed again, and kept forms that were over 0.04 eV lower with no O–O or metal–metal bond. A wider search can still find lower ones. A sputtered or ALD film isn't made so, and its structure may differ.", "known_errors": "A random sample of defects was repeated, across some tens of amorphous oxides of In or Sn with various other cations. At the same structures, 55 r²SCAN barriers differed in VASP by 0.04 eV (root mean square; 5% of their mean). Against the RPA at the same structures, 227 barriers differed by 14% of their mean in r²SCAN, 8% in HSE06, 7% in DD-PBE0 and 18% in HISS (root mean squares). On average r²SCAN's were 7% lower, and HISS's 7% higher. The following tests are of the same methods in amorphous In–Ga–Zn oxides, and not in this film. At 34 sites r²SCAN's search was repeated with twice the effort and another seed. Of their 50 lowest barriers, 37 stayed within 0.05 eV. The rest moved by a median of 24%, and three several-fold, mostly as the defect began in another form. At the full cutoff and with opposite finite differences, 12 hops' r²SCAN prefactors moved by 0.08 of a decade (root mean square; 20%), but the harmonic approximation itself wasn't tested. Converged again in cells eight times as large, in r²SCAN at the lower cutoff, 61 barriers moved by 0.10 eV (root mean square; 12% of their mean), and most where the defect rearranges the film widely. Nine more had saddles whose filled level lay over r²SCAN's conduction edge or within 0.3 eV of it, and at least four of those ionised. Even with their electrons kept at the defect, the nine fell by 25% on average (17% in HSE06 at those structures), and two by over 75%. ", "lab_check": "Nothing that this method gives for defects in this film has been checked against measurements. Against six measured amorphous oxides with Sn or Mg, HSE06's gaps were on average 31% too narrow, and HISS's and DD-PBE0's 12 and 15% off (root mean squares). What follows is of the same method in oxides of In, Ga and Zn alone. We found no measurement of single hops in a film, or of H⁻'s, so only H⁺'s long-range diffusion was tested. For H⁺ in crystalline In₂O₃, HSE06's diffusivity at 450 °C was 6 times the measured one, within our bar of 30 times, but its activation energy was 44% (0.21 eV) too high, which misses our bar of 25%. In amorphous InGaZnO₄, HSE06's diffusivity (a geometric mean of eight cells) was off from four measured ones by a factor of 12 (from the logarithms' root mean square), within the bar of 30, being about 12 times too low at 100 °C and 19 times too high at 400. Its activation energy was 54% (0.44 eV) over the slope through those four, which misses the bar of 25%, and the other methods' were 46 to 68% over. The search was widened after the first comparison, in which HSE06 had a factor of 14 and 61%. The four are from one study, by way of a later paper's figure, of films rich in H whose ratio we took to be 1:1:1, and don't lie on one line: deuterium's slope up to 200 °C is 0.89 eV, and H's from 300 °C is 1.29. In crystalline ZnO, where we set no bar as measured slopes disagree, HSE06's diffusivity at 300 °C was about 85 times two measured ones, which traps may lower. Models of films' anneals and transistors' drift that were built on like calculations have missed their tests against measurements.", "cell": {"atoms": "In22 Ga22 Mg22 O88", "side_Å": 12.51, "film's_density_g/cm³": 5.2}, "site": "cell 5, site 130, an O that was chosen at random, apart from its cell's others", "charges": [{"charge": "+1", "start": {"hydrogen_is": "a hydroxyl", "hydrogen": [{"nearest_O_Å": 0.975, "next_O_Å": 2.32, "between_those_O_Å": 2.8, "nearest_O's_metals": "Ga at 1.98 Å (5 O), In at 2.15 Å (5 O), Mg at 2.23 Å (6 O)", "Bader_charge_e": 0.6}]}, "search": "28 relaxations at neighbouring places, 24 NEBs and 26 saddles, after pooling with another search in this cell", "hops": [{"hop": "the proton moves to another O", "saddles_on_the_way": 1, "H_moves_Å": [1.3], "film's_change": {"furthest_move": "In by 0.78 Å", "move_over_0.5_Å": "1 In", "bonds_broken": "1 In–O", "bonds_made": "1 In–O"}, "saddle": {"its_unstable_mode_moves_most": "H", "hydrogen": [{"nearest_O_Å": 1.168, "next_O_Å": 1.29, "between_those_O_Å": 2.43, "nearest_O's_metals": "Ga at 1.93 Å (5 O), In at 2.09 Å (5 O), Mg at 2.26 Å (6 O)", "Bader_charge_e": 0.63}], "atoms_within_3.5_Å_of_the_moving_H_xyz": "H 0.00 0.00 0.00; O 0.92 0.72 -0.04; O -1.11 -0.61 -0.23; In -0.02 1.62 -1.68; Mg -0.95 -2.57 0.29; O -0.14 -1.91 1.99; Ga 2.78 0.24 -0.27; Ga -2.84 -0.11 -0.02; O -0.08 -0.22 -3.01; In -1.16 -0.21 2.82; Mg 1.88 1.82 1.68; O 2.57 -0.08 1.78; O -1.07 2.92 -0.41; O -0.14 1.70 2.83", "imaginary_wavenumber_cm⁻¹": 758}, "end": {"hydrogen_is": "a hydroxyl", "hydrogen": [{"nearest_O_Å": 0.993, "next_O_Å": 1.76, "between_those_O_Å": 2.73, "nearest_O's_metals": "Ga at 1.85 Å (4 O), Mg at 2.03 Å (5 O)"}]}, "end_over_the_start_eV": {"r²SCAN": 0.08, "HSE06": 0.05, "DD-PBE0": 0.07, "HISS": 0.11, "HSE06, relaxed": 0.06}, "barrier's_range_across_methods": {"eV": 0.28, "percent_of_their_mean": 43}, "repeats": [{"method": "Exact exchange with RPA correlation in our DFT code, on r²SCAN's orbitals, with a screening cutoff of 200 eV and at the same k-point and structures. The program warns of so coarse a mesh, but in one InGaZnO₄ cell a 2×2×2 one moved a level and two barriers by under 0.01 eV (about 1% of a barrier).", "barrier_eV": 0.67}], "zero-point_change_eV": -0.21, "rates": {"100 °C": {"prefactor_THz": 44000.0, "log10_of_the_rate_per_second": {"r²SCAN": 9.6, "HSE06": 8.3, "DD-PBE0": 7.3, "HISS": 5.8}, "range_in_decades": 3.8, "H's_rate_over_D's": 4.6}, "250 °C": {"prefactor_THz": 9400.0, "log10_of_the_rate_per_second": {"r²SCAN": 10.9, "HSE06": 10.0, "DD-PBE0": 9.3, "HISS": 8.2}, "range_in_decades": 2.7, "H's_rate_over_D's": 3.0}, "400 °C": {"prefactor_THz": 4400.0, "log10_of_the_rate_per_second": {"r²SCAN": 11.7, "HSE06": 11.0, "DD-PBE0": 10.5, "HISS": 9.6}, "range_in_decades": 2.1, "H's_rate_over_D's": 2.4}}, "notes": ["At the saddle, relaxing in HSE06 led to another structure, with a move of 0.9 Å, so that has no value.", "Its prefactor is unusually large, as the modes are much softer at the saddle. The harmonic rate may be too high."]}, {"hop": "the proton moves to another O", "saddles_on_the_way": 1, "H_moves_Å": [1.57], "film's_change": {"furthest_move": "O by 0.45 Å"}, "saddle": {"its_unstable_mode_moves_most": "H", "hydrogen": [{"nearest_O_Å": 1.179, "next_O_Å": 1.26, "between_those_O_Å": 2.29, "nearest_O's_metals": "In at 2.09 Å (5 O), Mg at 2.10 Å (6 O), In at 2.22 Å (5 O)", "Bader_charge_e": 0.61}], "atoms_within_3.5_Å_of_the_moving_H_xyz": "H 0.00 0.00 0.00; O 0.89 -0.17 0.75; O -0.27 0.67 -1.03; Mg 0.67 1.91 0.56; Ga 1.52 0.31 -1.50; O -1.67 -1.85 0.81; In 1.70 -2.23 0.61; O -1.52 1.67 1.81; O 2.34 -1.33 -1.19; O 2.15 1.96 -0.90; In -2.61 -0.18 1.73; In 1.58 0.10 2.71; In -1.79 0.90 -2.48; O -2.83 -0.74 -1.63; O 0.91 -2.06 2.65", "imaginary_wavenumber_cm⁻¹": 978}, "end": {"hydrogen_is": "a hydroxyl", "hydrogen": [{"nearest_O_Å": 0.992, "next_O_Å": 1.83, "between_those_O_Å": 2.8, "nearest_O's_metals": "Mg at 2.09 Å (6 O), In at 2.13 Å (5 O), In at 2.32 Å (6 O)"}]}, "end_over_the_start_eV": {"r²SCAN": 0.36, "HSE06": 0.37, "DD-PBE0": 0.37, "HISS": 0.38, "HSE06, relaxed": 0.36}, "barrier_eV": {"r²SCAN": 0.72, "HSE06": 0.68, "DD-PBE0": 0.68, "HISS": 0.67, "HSE06, relaxed": 0.68}, "barrier's_range_across_methods": {"eV": 0.04, "percent_of_their_mean": 6}, "zero-point_change_eV": -0.11, "rates": {"100 °C": {"prefactor_THz": 500.0, "log10_of_the_rate_per_second": {"r²SCAN": 5.0, "HSE06": 5.6, "DD-PBE0": 5.5, "HISS": 5.6, "HSE06, relaxed": 5.5}, "range_in_decades": 0.6, "H's_rate_over_D's": 5.2}, "250 °C": {"prefactor_THz": 150.0, "log10_of_the_rate_per_second": {"r²SCAN": 7.3, "HSE06": 7.7, "DD-PBE0": 7.6, "HISS": 7.7, "HSE06, relaxed": 7.6}, "range_in_decades": 0.4, "H's_rate_over_D's": 3.1}, "400 °C": {"prefactor_THz": 80.0, "log10_of_the_rate_per_second": {"r²SCAN": 8.5, "HSE06": 8.8, "DD-PBE0": 8.8, "HISS": 8.9, "HSE06, relaxed": 8.8}, "range_in_decades": 0.3, "H's_rate_over_D's": 2.5}}}, {"hop": "the proton moves to another O", "saddles_on_the_way": 3, "at_the_highest": "H turns on its O", "H_moves_Å": [3.24], "film's_change": {"furthest_move": "In by 1.70 Å", "move_over_0.5_Å": "1 In, 2 Mg and 4 O", "bonds_broken": "2 In–O and 3 Mg–O", "bonds_made": "5 In–O and 3 Mg–O"}, "saddle": {"its_unstable_mode_moves_most": "H", "hydrogen": [{"nearest_O_Å": 0.965, "next_O_Å": 2.35, "between_those_O_Å": 2.8, "nearest_O's_metals": "Ga at 1.90 Å (5 O), In at 2.10 Å (5 O)", "Bader_charge_e": 0.56}], "atoms_within_3.5_Å_of_the_moving_H_xyz": "H 0.00 0.00 0.00; O 0.04 -0.88 -0.40; Ga 1.88 -1.29 -0.52; O -2.17 0.84 -0.33; O 0.67 2.05 1.11; In -1.67 -0.76 -1.62; Mg 2.06 0.63 1.56; O 2.61 0.44 -0.31; In -1.71 1.41 1.58; O 1.86 -1.38 1.56; O 0.69 1.68 -2.24; Mg 1.66 2.30 -0.66; O 1.91 -1.34 -2.39; O -1.53 -0.07 3.00", "imaginary_wavenumber_cm⁻¹": 178}, "end": {"hydrogen_is": "a hydroxyl", "hydrogen": [{"nearest_O_Å": 0.979, "next_O_Å": 2.04, "between_those_O_Å": 2.93, "nearest_O's_metals": "Ga at 1.92 Å (4 O), Mg at 2.05 Å (5 O), Mg at 2.14 Å (5 O)", "Bader_charge_e": 0.59}]}, "end_over_the_start_eV": {"r²SCAN": 0.49, "HSE06": 0.57, "DD-PBE0": 0.61, "HISS": 0.68, "HSE06, relaxed": 0.55}, "barrier_eV": {"r²SCAN": 0.96, "HSE06": 0.92, "DD-PBE0": 0.89, "HSE06, relaxed": 0.92}, "barrier's_range_across_methods": {"eV": 0.15, "percent_of_their_mean": 17}, "zero-point_change_eV": -0.01, "other_saddles_that_slow_it": [{"over_r²SCAN's_highest_eV": {"r²SCAN": -0.33, "HSE06": -0.08, "DD-PBE0": 0.06, "HISS": 0.34}, "imaginary_wavenumber_cm⁻¹": 549, "zero-point_change_eV": -0.22, "prefactor_THz": {"100 °C": 44000.0, "250 °C": 11000.0, "400 °C": 5600.0}}], "rates": {"100 °C": {"prefactor_THz": 88.0, "log10_of_the_rate_per_second": {"r²SCAN": 1.0, "HSE06": 1.5, "DD-PBE0": 1.9, "HISS": 1.2, "HSE06, relaxed": 1.5}, "range_in_decades": 1.0, "H's_rate_over_D's": 1.3}, "250 °C": {"prefactor_THz": 99.0, "log10_of_the_rate_per_second": {"r²SCAN": 4.7, "HSE06": 5.1, "DD-PBE0": 5.4, "HISS": 5.0, "HSE06, relaxed": 5.1}, "range_in_decades": 0.7, "H's_rate_over_D's": 1.2}, "400 °C": {"prefactor_THz": 110.0, "log10_of_the_rate_per_second": {"r²SCAN": 6.8, "HSE06": 7.1, "DD-PBE0": 7.3, "HISS": 7.1, "HSE06, relaxed": 7.1}, "range_in_decades": 0.5, "H's_rate_over_D's": 1.2}}, "notes": ["Its rates, and H's over D's (in r²SCAN), count the other saddle given too, while the barrier and the prefactor beside them are those of r²SCAN's highest alone. A height over it is from single points at both saddles, as the search left them, with spin tested only at a narrow gap. Relaxed HSE06 takes HSE06's."]}, {"hop": "the proton moves to another O", "saddles_on_the_way": 3, "H_moves_Å": [3.53], "film's_change": {"furthest_move": "In by 1.65 Å", "move_over_0.5_Å": "1 In, 2 Mg, 3 O and 1 Ga", "bonds_broken": "2 In–O, 1 Ga–O and 3 Mg–O", "bonds_made": "4 In–O, 1 Ga–O and 3 Mg–O"}, "saddle": {"its_unstable_mode_moves_most": "H", "hydrogen": [{"nearest_O_Å": 1.043, "next_O_Å": 1.55, "between_those_O_Å": 2.44, "nearest_O's_metals": "Ga at 1.96 Å (5 O), In at 2.29 Å (5 O), In at 2.29 Å (6 O), Mg at 2.44 Å (6 O)", "Bader_charge_e": 0.61}], "atoms_within_3.5_Å_of_the_moving_H_xyz": "H 0.00 0.00 0.00; O 0.38 -0.97 0.07; O -1.34 0.75 -0.16; In -1.36 -0.90 -1.42; Mg 1.49 0.12 1.95; O 1.23 1.39 -1.76; O 0.97 1.94 1.46; In -1.39 1.43 1.73; Ga 2.23 -1.59 -0.05; In -0.82 -1.98 1.74; Mg 2.16 1.99 -0.16; O 2.91 0.08 0.42; O -0.72 -0.26 2.89; O -1.86 -2.55 -0.14; O 1.66 -1.90 2.01; O 2.35 -1.60 -1.91; Ga 2.27 0.19 -2.58", "imaginary_wavenumber_cm⁻¹": 195}, "end": {"hydrogen_is": "a hydroxyl", "hydrogen": [{"nearest_O_Å": 0.977, "next_O_Å": 1.99, "between_those_O_Å": 2.91, "nearest_O's_metals": "In at 2.09 Å (5 O), In at 2.22 Å (5 O)", "Bader_charge_e": 0.58}]}, "end_over_the_start_eV": {"r²SCAN": -0.05, "HSE06": 0.05, "DD-PBE0": 0.09, "HISS": 0.16, "HSE06, relaxed": 0.05}, "barrier_eV": {"r²SCAN": 1.17, "HSE06": 1.26, "DD-PBE0": 1.31, "HISS": 1.4, "HSE06, relaxed": 1.26}, "barrier's_range_across_methods": {"eV": 0.23, "percent_of_their_mean": 18}, "zero-point_change_eV": -0.12, "other_saddles_that_slow_it": [{"over_r²SCAN's_highest_eV": {"r²SCAN": -0.21, "HSE06": -0.34, "DD-PBE0": -0.42, "HISS": -0.59}, "imaginary_wavenumber_cm⁻¹": 178, "zero-point_change_eV": -0.01, "prefactor_THz": {"100 °C": 88.0, "250 °C": 99.0, "400 °C": 110.0}}], "rates": {"100 °C": {"prefactor_THz": 2800.0, "log10_of_the_rate_per_second": {"r²SCAN": -0.4, "HSE06": -1.5, "DD-PBE0": -2.2, "HISS": -3.5, "HSE06, relaxed": -1.5}, "range_in_decades": 3.1, "H's_rate_over_D's": 1.8}, "250 °C": {"prefactor_THz": 1400.0, "log10_of_the_rate_per_second": {"r²SCAN": 3.8, "HSE06": 3.0, "DD-PBE0": 2.5, "HISS": 1.6, "HSE06, relaxed": 3.0}, "range_in_decades": 2.2, "H's_rate_over_D's": 1.5}, "400 °C": {"prefactor_THz": 940.0, "log10_of_the_rate_per_second": {"r²SCAN": 6.1, "HSE06": 5.5, "DD-PBE0": 5.2, "HISS": 4.5, "HSE06, relaxed": 5.5}, "range_in_decades": 1.6, "H's_rate_over_D's": 1.4}}, "notes": ["Its rates, and H's over D's (in r²SCAN), count the other saddle given too, while the barrier and the prefactor beside them are those of r²SCAN's highest alone. A height over it is from single points at both saddles, as the search left them, with spin tested only at a narrow gap. Relaxed HSE06 takes HSE06's."]}]}, {"charge": "−1", "start": {"hydrogen_is": "H on metal", "hydrogen": [{"nearest_O_Å": 2.473, "its_metals": "Ga at 1.58 Å (3 O), In at 2.23 Å (5 O)", "Bader_charge_e": -0.48}]}, "search": "42 relaxations at neighbouring places, 27 NEBs and 30 saddles", "ionising": "It can give electrons to the conduction band, as it becomes a hydroxyl. In r²SCAN the lowest such way found has its top 1.38 eV over the start. That is only an upper bound, and has no rate, since the band lies well over its true edge at this k-point.", "hops": [{"hop": "from H on metal to a hydroxyl", "saddles_on_the_way": 1, "H_moves_Å": [2.38], "film's_change": {"furthest_move": "Mg by 0.92 Å", "move_over_0.5_Å": "2 Mg, 2 O and 1 In", "bonds_broken": "1 In–O and 2 Mg–O", "bonds_made": "1 In–O and 1 Mg–O"}, "saddle": {"its_unstable_mode_moves_most": "H", "hydrogen": [{"nearest_O_Å": 1.352, "next_O_Å": 2.61, "between_those_O_Å": 2.64, "nearest_O's_metals": "Mg at 2.07 Å (5 O), In at 2.09 Å (5 O), Mg at 2.13 Å (5 O), Mg at 2.24 Å (5 O)", "its_metals": "Ga at 1.78 Å (3 O), In at 2.30 Å (5 O), Mg at 2.32 Å (5 O)", "Bader_charge_e": 0.03}], "atoms_within_3.5_Å_of_the_moving_H_xyz": "H 0.00 0.00 0.00; O -0.95 -0.10 0.96; Ga 1.17 0.25 -1.31; In -2.10 0.77 -0.55; Mg -1.18 -1.99 0.16; O 0.64 -2.18 1.29; Mg 0.05 -0.82 2.70; O 2.08 1.80 -0.79; O 2.40 -1.29 -1.43; O -0.30 2.56 1.95; Mg -1.75 1.39 2.43; O -0.86 -2.72 -1.69; O 0.98 0.61 -3.11; O -2.97 -1.35 -0.65; Mg 2.47 -2.20 0.53; O 3.06 -0.33 1.39", "imaginary_wavenumber_cm⁻¹": 1187}, "end": {"hydrogen_is": "a hydroxyl", "hydrogen": [{"nearest_O_Å": 0.994, "next_O_Å": 1.72, "between_those_O_Å": 2.66, "nearest_O's_metals": "Mg at 1.99 Å (4 O), Mg at 2.18 Å (5 O), In at 2.20 Å (4 O)", "Bader_charge_e": 0.59}], "trapped_electrons": {"of_the_highest_filled_level": "Ga with 3 O has 20% (and gains 0.62 e), In with 4 O has 18% (and gains 0.58 e)", "closest_of_those_metals": "Ga–In at 2.63 Å, against 3.36 in the perfect film"}}, "end_over_the_start_eV": {"r²SCAN": -0.26, "HSE06": -0.35, "DD-PBE0": -0.31, "HISS": -0.21, "HSE06, relaxed": -0.35}, "barrier_eV": {"r²SCAN": 0.74, "HSE06": 0.77, "DD-PBE0": 0.83, "HISS": 0.97, "HSE06, relaxed": 0.78}, "barrier's_range_across_methods": {"eV": 0.23, "percent_of_their_mean": 28}, "repeats": [{"method": "Exact exchange with RPA correlation in our DFT code, on r²SCAN's orbitals, with a screening cutoff of 200 eV and at the same k-point and structures. The program warns of so coarse a mesh, but in one InGaZnO₄ cell a 2×2×2 one moved a level and two barriers by under 0.01 eV (about 1% of a barrier).", "barrier_eV": 0.96}], "zero-point_change_eV": -0.09, "rates": {"100 °C": {"prefactor_THz": 290.0, "log10_of_the_rate_per_second": {"r²SCAN": 4.5, "HSE06": 4.0, "DD-PBE0": 3.2, "HISS": 1.4, "HSE06, relaxed": 4.0}, "range_in_decades": 3.1, "H's_rate_over_D's": 3.6}, "250 °C": {"prefactor_THz": 95.0, "log10_of_the_rate_per_second": {"r²SCAN": 6.9, "HSE06": 6.5, "DD-PBE0": 6.0, "HISS": 4.7, "HSE06, relaxed": 6.5}, "range_in_decades": 2.2, "H's_rate_over_D's": 2.2}, "400 °C": {"prefactor_THz": 61.0, "log10_of_the_rate_per_second": {"r²SCAN": 8.2, "HSE06": 8.0, "DD-PBE0": 7.6, "HISS": 6.5, "HSE06, relaxed": 8.0}, "range_in_decades": 1.7, "H's_rate_over_D's": 1.8}}}, {"hop": "H moves among the metals", "saddles_on_the_way": 1, "H_moves_Å": [2.51], "film's_change": {"furthest_move": "O by 1.76 Å", "move_over_0.5_Å": "4 O and 1 Mg", "bonds_broken": "1 In–O and 4 Mg–O", "bonds_made": "1 In–O, 1 Ga–O and 1 Mg–O"}, "saddle": {"its_unstable_mode_moves_most": "O", "hydrogen": [{"nearest_O_Å": 2.378, "its_metals": "In at 1.98 Å (5 O), In at 1.99 Å (5 O)", "Bader_charge_e": -0.51}], "moving_O's_metals": "Ga at 1.82 Å (5 O), In at 2.11 Å (5 O), In at 2.11 Å (5 O)", "atoms_within_3.5_Å_of_the_moving_O_xyz": "O 0.00 0.00 0.00; Ga -0.55 1.73 -0.04; In -0.23 -0.80 1.94; In 0.15 -1.62 -1.35; H 1.66 -0.22 1.82; O -0.39 -2.54 0.56; O -0.37 1.79 -1.90; O -0.87 1.39 2.08; In 2.72 -0.04 0.14; O 2.02 -0.72 -1.80; O -1.41 -1.19 -2.66; Mg 1.57 1.19 -2.62; O -2.29 2.38 0.28; O 2.57 1.86 -0.98; O 0.25 3.40 0.43", "imaginary_wavenumber_cm⁻¹": 88}, "end": {"hydrogen_is": "H on metal", "hydrogen": [{"nearest_O_Å": 2.511, "its_metals": "In at 1.90 Å (5 O), In at 1.96 Å (6 O)", "Bader_charge_e": -0.49}]}, "end_over_the_start_eV": {"r²SCAN": 0.6, "HSE06": 0.58, "DD-PBE0": 0.59, "HISS": 0.61, "HSE06, relaxed": 0.58}, "barrier_eV": {"r²SCAN": 0.8, "HSE06": 0.78, "DD-PBE0": 0.8, "HISS": 0.86, "HSE06, relaxed": 0.78}, "barrier's_range_across_methods": {"eV": 0.09, "percent_of_their_mean": 11}, "zero-point_change_eV": -0.05, "rates": {"100 °C": {"prefactor_THz": 210.0, "log10_of_the_rate_per_second": {"r²SCAN": 3.5, "HSE06": 3.8, "DD-PBE0": 3.5, "HISS": 2.7, "HSE06, relaxed": 3.8}, "range_in_decades": 1.1, "H's_rate_over_D's": 1.2}, "250 °C": {"prefactor_THz": 170.0, "log10_of_the_rate_per_second": {"r²SCAN": 6.5, "HSE06": 6.7, "DD-PBE0": 6.5, "HISS": 5.9, "HSE06, relaxed": 6.7}, "range_in_decades": 0.8, "H's_rate_over_D's": 1.1}, "400 °C": {"prefactor_THz": 150.0, "log10_of_the_rate_per_second": {"r²SCAN": 8.1, "HSE06": 8.3, "DD-PBE0": 8.2, "HISS": 7.7, "HSE06, relaxed": 8.3}, "range_in_decades": 0.6, "H's_rate_over_D's": 1.1}}}]}], "note_on_the_runs": "A run of rough relaxations has up to four, with the time of all and the steps of the longest.", "run_times": ["rough r²SCAN relaxations of a search, in our DFT code, 21 runs (155 atoms): 132 to 1,473 s each on 4 vCPUs (AMD EPYC, Intel Xeon).", "rough r²SCAN bands, with their saddles and descents, in our DFT code, 51 runs (155 atoms): 196 to 4,565 s each on 4 vCPUs (AMD EPYC, Intel Xeon).", "r²SCAN saddle search and single point, in our DFT code, 7 runs (155 atoms): 208 to 371 s each on 8 vCPUs (AMD EPYC, Intel Xeon).", "a rough r²SCAN saddle and its descents, in our DFT code (155 atoms): 1,169 s on 4 vCPUs (Intel Xeon).", "single points in HSE06, DD-PBE0, HISS, with the search for lower states, in our DFT code, 12 runs (155 atoms): 35 to 82 s each on one H100.", "HSE06 saddle search and single point, in our DFT code, 6 runs (155 atoms): 26 to 46 s each on one H100.", "r²SCAN relaxation and single point, in our DFT code, 6 runs (155 atoms): 197 to 398 s each on 8 vCPUs (AMD EPYC, AMD EPYC 9755, Intel Xeon).", "HSE06 relaxation and single point, in our DFT code, 6 runs (155 atoms): 24 to 30 s each on one H100.", "the whole cell's rough r²SCAN force constants, by finite differences, in our DFT code, 9 runs (155 atoms): 163 to 241 s each on one H100.", "single point with r²SCAN, then the RPA, in our DFT code, 4 runs (155 atoms): 76 to 81 s each on one H100.", "single points in r²SCAN, HSE06, DD-PBE0, HISS, with the search for lower states, in our DFT code, 3 runs (155 atoms): 43 to 79 s each on one H100."]}